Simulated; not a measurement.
{"material": "Fm-3m Ag(100) on P4/mmm TiAlN₂(001) [rock salt (100)]", "family": "joints between two conductors", "design": {"substrate": "TiAlN2", "film": "Ag", "fit": 1}, "method": "One abrupt interface between two stoichiometric slabs in vacuum, at 0 K, with the film strained to the substrate. Indices are on the axes of each space group's standard setting. Each crystal was relaxed beforehand in r²SCAN+rVV10 in VASP. The learned potential PET-MAD ranked its faces and endings, and with D3 chose the arrangement, and but for magnetic metals and some other magnets set the film's thinning and inner displacements and each slab's far face, which DFT holds as they are. r²SCAN+rVV10 in our DFT code (PAW, 480 eV, dipole correction) relaxed up to 6 Å on each side of the interface, and the same atoms of each slab alone, for up to three pairs of endings. The values are those of the pair with the highest work of separation less the cost of its two cuts, which is the potential's less what the bare slabs gain in DFT.", "check_against_measurements": {"summary": "The works were compared with published values for 30 pairs. The 6 pairs of solid elements, whose values rest on estimated surface energies, were 0.27 J/m² off (root mean square), but the 24 of a metal on a carbide, nitride or boride, mostly measured as liquid drops and then raised by 28% (the median by which the solid metals' calculated surface energies exceed their liquids' measured surface tensions), were 1.3 J/m² too high on average, and their differences hardly beat predicting none (1.15 against 1.26 J/m²). The work functions of 41 faces, nearly all of elements, were 0.31 eV off, and 0.11 eV too low on average. Works between other compounds, and the distance, are unchecked. About a fifth of the library was added after this comparison: most of its magnets, ordered alloys and semimetals, every crystal of over 24 atoms, and those with Pr, Nd or a noble gas.", "properties": {"work of separation": {"bar": "missed, with an error in a change of 1.18 J/m², against a bar of 0.45 and 1.44 for predicting no change", "least_change_taken_as_resolved": "1.45 J/m²"}, "contact potential": {"bar": "missed, with an error in a change of 0.41 eV, against a bar of 0.30 and 0.82 for predicting no change", "least_change_taken_as_resolved": "0.45 eV"}}}, "warnings": ["Under this face, TiAlN₂'s ordered cell has planes with unlike shares of Al and Ti, where a random alloy's are alike. So its bare levels and the values belong to this ordering and ending, and needn't be the alloy's.", "TiAlN₂ is a small ordered cell, which stands for a crystal whose mixed atoms are usually disordered.", "Nothing tests how far the two crystals would react in time, or whether this interface could be grown. Other faces, endings or oxygen contents can give very different values."], "substrate": {"formula": "TiAlN2", "space_group": "P4/mmm", "lattice_lengths_A": [2.923, 2.923, 4.207], "face": "(001)", "cells_in_the_ending": 1, "outer_planes_before_relaxing": "TiN, AlN at 2.1 Å", "on_the_relaxed_bare_face": "each element's outermost atom lies at a depth of 0.0 Å for N, 0.0 Å for Ti and 2.1 Å for Al", "bare_work_function_eV": 1.64}, "film": {"formula": "Ag", "space_group": "Fm-3m", "lattice_lengths_A": [4.083, 4.083, 4.083], "face": "(100)", "cells_in_the_ending": 1, "outer_planes_before_relaxing": "Ag, Ag at 2.0 Å", "note": "The lattice lengths are the unstrained crystal's, and the bare levels the strained film's.", "bare_work_function_eV": 4.26}, "fit": "1 cell of Ag(100) on 1 of TiAlN₂(001), with [01-1] along [100], in 8.5 Å² and 18 atoms; the film is strained by +1.3% and +1.3% in the plane and −1.8% along its normal", "values": {"work_of_separation_J_per_m2": 1.94, "shortest_distance_across_A": 2.51, "contact_potential_eV": 2.62}, "standard_errors": {}, "definitions": {"work_of_separation_J_per_m2": "The energy to part the interface into two relaxed slabs, with the film still strained.", "shortest_distance_across_A": "The shortest distance between an atom of the substrate and one of the film.", "contact_potential_eV": "The film's work function less the substrate's, on the bare faces that join."}, "search": ["the learned potential PET-MAD, with D3's dispersion, relaxed 32 placings of 2 pairs of endings, and has a work of separation of 2.12 J/m² for this one", "TiAlN₂ ends, before relaxing and in one cell of its face, in TiN, AlN at 2.1 Å", "TiAlN₂'s indices are on its ordered cell's axes, and its (001) is the (100) face of its parent rock salt"], "other_endings": ["in the same DFT with TiAlN₂ ending in AlN, TiN at 2.1 Å, which ranks 0.68 J/m² behind: contact potential +1.68 eV and work of separation 1.25 J/m², with a bare work function of 2.58 eV for TiAlN₂ and Ag–N nearest across (its joined cell's furthest atom, of Al, moved 0.06 Å)"], "bonding": "shortest distance across 2.51 Å (Ag–N, the film's atom first); contacts within 1.17 times their covalent radii and 0.7 Å of both atoms' shortest: Ag–N 11.7 per nm² at 2.51 Å, Ag–Ti 46.8 per nm² at 3.12–3.13 Å", "structure": {"cell_A": [[2.923, 0.0, 0.0], [0.0, 2.923, 0.0], [0.0, 0.0, 35.84]], "symbols": "Al N Ti N Al N Ti N Al N Ti N Ag Ag Ag Ag Ag Ag", "substrate_atoms": 12, "positions_from_the_learned_potential_A": [[2.92, 0.0, 6.6], [1.46, 1.46, 6.51], [1.46, 1.46, 8.67], [2.92, 2.92, 8.67], [0.0, 0.0, 10.75], [1.46, 1.46, 10.75], [1.46, 1.46, 12.84], [0.0, 2.92, 12.82], [0.0, 2.92, 14.92], [1.46, 1.46, 14.9], [1.47, 1.46, 17.04], [0.0, 2.92, 16.88], [1.47, 1.44, 29.33], [0.01, 2.9, 27.36], [1.47, 1.44, 25.35], [0.01, 2.9, 23.35], [1.47, 1.44, 21.36], [0.01, 2.91, 19.4]], "relaxed_positions_A": [[2.92, 0.0, 6.6], [1.46, 1.46, 6.51], [1.46, 1.46, 8.67], [2.92, 2.92, 8.67], [0.0, 0.0, 10.75], [1.46, 1.46, 10.75], [1.46, 1.46, 12.85], [0.0, 2.92, 12.83], [0.0, 2.92, 14.95], [1.46, 1.46, 14.93], [1.47, 1.46, 17.09], [0.0, 2.92, 16.93], [1.47, 1.44, 29.42], [0.01, 2.9, 27.45], [1.47, 1.44, 25.43], [0.01, 2.91, 23.4], [1.47, 1.45, 21.4], [0.01, 2.91, 19.44]], "largest_force_eV_per_A": 0.016}, "run_times": ["structure search with the learned potential PET-MAD and D3 (18 atoms): 102 s on 16 vCPUs (AMD EPYC).", "r²SCAN+rVV10 relaxation of a slab in our DFT code, 5 runs (6 to 18 atoms): 16 to 31 s each on 16 vCPUs (AMD EPYC).", "r²SCAN+rVV10 single point of a slab in our DFT code, 5 runs (6 to 18 atoms): 6 to 29 s each on 16 vCPUs (AMD EPYC)."]}